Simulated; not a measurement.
{"formula": "VRu3Ir", "space_group": "P2_1/m", "property": "electric field gradients and quadrupole couplings", "method": {"name": "r²SCAN", "program": "dft", "known_error": "These runs use the DFT code's usual PAW data, as the ground state did."}, "notes": ["The gradients are for atoms at rest. Vzz is the tensor's principal value of largest size. A coupling is the size of eQVzz/h, for the isotope's tabulated quadrupole moment Q (Stone, IAEA, INDC(NDS)-0833, 2021). A site's number counts its element's sites in the structure's order.", "Spin–orbit coupling is left out, which can move the gradients at and beside Ir. In our tests it moved some heavy elements' by next to nothing, and Bi's in Bi₂Se₃ by over half.", "The gradients are those of the magnetic state, whose order, uneven filling of the orbitals or slight distortion can give a site a gradient or an asymmetry that the structure's symmetry forbids. Where it makes a site's atoms differ, the largest is given. An NQR line leaves out the hyperfine field of that order, which would split it.", "The remaining notes are on the crystal's structure and ground state.", "r²SCAN can give a metal moments that are too large, or that the real one lacks, and can choose the wrong order."], "caution": "Some of these results are doubtful; see the notes after them.", "values": {"sites": {"V": {"Vzz_1e21_V_per_m2": 0.55, "asymmetry": 0.53, "isotope": "51V", "quadrupole_coupling_size_MHz": 0.698, "highest_NQR_line_MHz": 0.145}, "Ru1": {"Vzz_1e21_V_per_m2": -1.99, "asymmetry": 0.94, "isotope": "101Ru", "quadrupole_coupling_size_MHz": 22.1, "highest_NQR_line_MHz": 5.9}, "Ru2": {"Vzz_1e21_V_per_m2": 2.46, "asymmetry": 0.11, "isotope": "101Ru", "quadrupole_coupling_size_MHz": 27.4, "highest_NQR_line_MHz": 8.19}, "Ru3": {"Vzz_1e21_V_per_m2": -1.04, "asymmetry": 0.59, "isotope": "101Ru", "quadrupole_coupling_size_MHz": 11.5, "highest_NQR_line_MHz": 3.26}, "Ir": {"Vzz_1e21_V_per_m2": 4.29, "asymmetry": 0.58, "Vzz_axis": "at 74° to its shortest bond (to Ru)", "isotope": "191Ir", "quadrupole_coupling_size_MHz": 84.7, "highest_NQR_line_MHz": 44.6}}}, "structure": {"cell": {"a": 4.656, "b": 4.298, "c": 7.169, "beta": 108.4}, "sites": [["V", "2e", 0.0179, 0.25, 0.3896], ["Ru", "2e", 0.2326, 0.25, 0.7999], ["Ru", "2e", 0.6337, 0.25, 0.5965], ["Ru", "2e", 0.8341, 0.25, 0.9934], ["Ir", "2e", 0.4276, 0.25, 0.2028]], "relaxed_in": "r²SCAN", "starting_structure": "a calculated one from the Alexandria database"}, "ground_state": {"method": "r²SCAN", "program": "dft", "energy_above_hull_meV_per_atom": 84, "magnetic_order": "ferromagnetic", "kind_of_order_is_decided_in_this_method": false}, "notes_on_the_results": {"notes": ["By Löwdin's projections in the DFT code, Ir's d orbitals hold 7.83 electrons, and dxy + dx²−y² − (dxz + dyz)/2 − dz² is −0.02, with z along the axis of Vzz. These counts move charge from anions to cations, so they compare only between sites with like neighbours, and to about 0.03 electron. A positive imbalance makes Vzz more positive, but uneven p orbitals, which aren't counted, often outweigh it.", "The gradient at Ir is less sure than the known error says.", "At V, Ru1, Ru2 and Ru3, a coarser mesh of k-points may change the gradient by up to a quarter, or by 0.04 × 10²¹ V/m² where it is small.", "Where the asymmetry is near 1, Vzz's sign and axis say little.", "The remaining notes are on the crystal's structure and ground state.", "The magnetic order is undecided, since the lowest states are too close to rank with confidence."]}, "run_times": {"this_property": ["r²SCAN single point with electric field gradients (10 atoms, 2,808 k-points, spin-polarised): 3.9 min on 16 vCPUs (Intel Xeon).", "r²SCAN single point with electric field gradients on a coarser k-mesh as a check (10 atoms, 1,350 k-points, spin-polarised): 78 s on 16 vCPUs (Intel Xeon).", "r²SCAN single point (10 atoms, 720 k-points, spin-polarised): 2.0 min on 16 vCPUs (Intel Xeon).", "Together these used 1.9 vCPU-hours."]}}